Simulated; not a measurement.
{"formula": "Sr2IrIn", "space_group": "Amm2", "property": "electric field gradients and quadrupole couplings", "method": {"name": "r²SCAN", "program": "dft", "known_error": "These runs use's own PAW data, which differ from the ground state's."}, "notes": ["The gradients are for atoms at rest. Vzz is the tensor's principal value of largest size. A coupling is the size of eQVzz/h, for the isotope's tabulated quadrupole moment Q (Stone, IAEA, INDC(NDS)-0833, 2021). A site's number counts its element's sites in the structure's order.", "Spin–orbit coupling is left out, which can move the gradients at and beside Ir and In. In our tests it moved some heavy elements' by next to nothing, and Bi's in Bi₂Se₃ by over half."], "caution": "Some of these results are doubtful; see the notes after them.", "structure": {"cell": {"a": 4.532, "b": 4.672, "c": 11.584}, "sites": [["Sr", "2a", 0, 0, 0], ["Sr", "2b", 0.5, 0, 0.2844], ["Ir", "2a", 0, 0, 0.703], ["In", "2b", 0.5, 0, 0.5851]], "relaxed_in": "r²SCAN", "starting_structure": "a calculated one from the Alexandria database"}, "values": {"sites": {"Sr1": {"Vzz_1e21_V_per_m2": 2.94, "asymmetry": 0.05, "isotope": "87Sr", "quadrupole_coupling_size_MHz": 21.7, "highest_NQR_line_MHz": 3.62}, "Sr2": {"Vzz_1e21_V_per_m2": -3.66, "asymmetry": 0.08, "isotope": "87Sr", "quadrupole_coupling_size_MHz": 27.0, "highest_NQR_line_MHz": 4.5}, "Ir": {"Vzz_1e21_V_per_m2": 12.4, "asymmetry": 0.89, "Vzz_axis": "along b", "isotope": "191Ir", "quadrupole_coupling_size_MHz": 245, "highest_NQR_line_MHz": 138}, "In": {"Vzz_1e21_V_per_m2": 15.6, "asymmetry": 0.24, "isotope": "115In", "quadrupole_coupling_size_MHz": 292, "highest_NQR_line_MHz": 48.4}}}, "ground_state": {"method": "r²SCAN", "program": "dft", "energy_above_hull_meV_per_atom": 132, "magnetic_order": "none"}, "notes_on_the_results": {"notes": ["By Löwdin's projections in the DFT code, Ir's d orbitals hold 8.32 electrons, and dxy + dx²−y² − (dxz + dyz)/2 − dz² is −0.12, with z along the axis of Vzz. These counts move charge from anions to cations, so they compare only between sites with like neighbours, and to about 0.03 electron. A positive imbalance makes Vzz more positive, but uneven p orbitals, which aren't counted, often outweigh it.", "The gradient at Ir is less sure than the known error says.", "At Sr1, Sr2 and In, a coarser mesh of k-points may change the gradient by up to a quarter, or by 0.04 × 10²¹ V/m² where it is small.", "Where the asymmetry is near 1, Vzz's sign and axis say little."]}, "run_times": {"this_property": ["r²SCAN single point with electric field gradients (4 atoms, 8,400 k-points): 3.5 min on 4 vCPUs (Intel Xeon).", "r²SCAN single point with electric field gradients on a coarser k-mesh as a check (4 atoms, 3,240 k-points): 64 s on 4 vCPUs (Intel Xeon).", "r²SCAN single point (4 atoms, 1,600 k-points): 34 s on 4 vCPUs (AMD EPYC).", "Together these used 21 vCPU-minutes."]}}